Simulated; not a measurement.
{"material": "amorphous Ta₅₉Lu₂₂Si₁₉ oxide", "nominal_atomic_percent": {"Lu": 6.91, "O": 68.6, "Si": 5.97, "Ta": 18.52}, "how_its_cells_were_made": "The learned potential PET-MAD-S 1.6 cooled 6 melts of about 102 atoms (starting temperature 4200 to 4500 K) at 91 to 99 K/ps, with its pressure corrected to DFT's, to 45% of their starting temperature, and then to 300 K in a few ps. VASP, in r²SCAN+rVV10 without spin, then relaxed each glass's atoms and volume at 0 K. Springs kept the hot anions from pairing. So fast a quench leaves more disorder than a real glass has, and the composition may really crystallise or unmix.", "cell": "Number 2 of 5. One cell's values scatter about the glass's.", "atoms_in_the_cell": {"Lu": 7, "O": 70, "Si": 6, "Ta": 19}, "structure": {"method": "A learned potential's quench, last relaxed in r²SCAN+rVV10 by our DFT code.", "cubic_cell_side_angstrom": 11.411, "positions_angstrom": {"Lu": [[5.42, 5.12, 0.73], [8.92, 10.37, 6.02], [8.34, 4.79, 9.33], [0.39, 9.27, 0.61], [4.25, 1.05, 4.01], [7.61, 7.78, 0.31], [4.47, 7.35, 7.82]], "O": [[11.19, 8.24, 7.7], [4.39, 9.39, 11.14], [8.07, 3.3, 2.32], [1.38, 8.77, 4.35], [3.46, 6.32, 10.42], [7.08, 10.12, 4.81], [3.8, 7.97, 3.73], [8.83, 0.14, 9.78], [6.06, 6.52, 6.62], [10.43, 4.92, 1.83], [10.32, 0.28, 7.12], [4.19, 5.11, 8.14], [7.4, 6.0, 1.65], [10.72, 2.2, 9.33], [7.22, 3.88, 5.78], [3.26, 0.31, 11.03], [4.56, 10.31, 2.92], [1.54, 9.67, 6.8], [8.81, 9.14, 7.98], [2.46, 8.63, 1.55], [3.51, 0.14, 7.1], [5.32, 11.11, 9.31], [3.39, 2.27, 9.12], [10.1, 8.7, 5.27], [1.16, 10.57, 2.44], [2.16, 7.18, 8.32], [6.31, 4.6, 10.09], [9.21, 3.81, 10.97], [3.03, 5.54, 4.34], [3.03, 9.8, 8.94], [10.76, 2.01, 2.02], [0.67, 1.14, 4.36], [3.25, 1.68, 2.2], [9.32, 9.08, 11.02], [1.45, 4.35, 9.23], [8.49, 6.9, 9.96], [5.47, 1.67, 0.21], [1.14, 2.53, 7.25], [9.77, 11.2, 3.99], [7.89, 10.32, 1.88], [11.16, 6.74, 9.62], [0.77, 6.44, 5.6], [3.76, 6.25, 1.77], [1.84, 8.18, 10.65], [6.94, 9.87, 11.01], [8.26, 1.36, 0.7], [1.1, 5.68, 0.39], [2.98, 10.8, 4.79], [5.57, 5.98, 3.63], [10.38, 10.96, 1.06], [1.62, 2.41, 11.16], [0.94, 6.18, 2.98], [5.72, 1.54, 5.47], [11.33, 9.54, 9.8], [5.53, 3.5, 2.12], [0.81, 4.08, 4.63], [8.43, 2.91, 8.06], [10.87, 7.56, 1.32], [1.53, 0.52, 9.07], [3.15, 2.49, 5.12], [6.7, 8.2, 2.72], [8.74, 5.76, 7.36], [7.82, 0.66, 7.04], [5.71, 8.44, 9.08], [5.56, 7.24, 0.24], [5.71, 2.62, 8.17], [4.0, 8.9, 6.45], [8.04, 6.45, 4.29], [6.26, 0.76, 2.94], [3.99, 3.79, 11.12]], "Si": [[6.98, 6.62, 3.08], [4.01, 6.41, 3.38], [3.09, 10.19, 6.33], [0.1, 6.12, 1.6], [5.62, 9.69, 10.06], [1.39, 5.57, 4.38]], "Ta": [[6.49, 10.09, 3.12], [11.08, 0.34, 2.89], [1.47, 6.04, 9.95], [2.73, 9.48, 3.25], [8.65, 10.93, 0.19], [4.7, 3.83, 9.27], [6.8, 2.24, 6.72], [1.17, 2.36, 9.28], [9.36, 1.23, 8.35], [3.68, 7.74, 0.26], [0.32, 8.26, 5.85], [6.6, 2.06, 1.65], [3.41, 1.97, 0.41], [9.76, 8.25, 9.26], [1.4, 2.49, 5.43], [3.51, 0.28, 9.03], [7.54, 5.71, 6.0], [1.41, 8.89, 8.79], [9.58, 3.34, 1.3]]}}, "density": {"method": "The volume that VASP's r²SCAN+rVV10 gave after the learned potential's quench.", "known_error": "It was 4% from the measured density (root mean square) in 45 oxide glasses and dense films.", "g_per_cm3": 6.65}, "thermal_conductivity": {"method": "Calculated by the harmonic theory of Allen and Feldman, in r²SCAN+rVV10 without spin, by our plane-wave PAW DFT code. That relaxed the cell's atoms again at its volume, to 0.003 eV/Å, and found its force constants by perturbation theory, at 500 eV and Γ. They were interpolated to 4×4×4 wavevectors, with the long-ranged forces of the Born charges. A mode's diffusivity sums its couplings to the others by the heat flux, and we gave that sum's delta function a Gaussian's standard deviation of 1.1 meV, which is four spacings of the lower half of the modes. The modes have Bose–Einstein statistics, and the structure is frozen at every temperature. Anharmonicity, the long free paths of sound waves, any electrons' heat and a film's interfaces are left out.", "known_error": "It usually reads low, and it failed its check on films. For about 55 bulk oxide glasses at room temperature, it gave a median 0.8 of the measured value, and 0.65 to 1.1 for eight in ten. About a quarter of those were measured as diffusivities, which we multiplied by our own heat capacities. For 19 oxide and nitride films the median was 0.8 too, but that range was 0.5 to 1.6, and it predicted the changes between one laboratory's films no better than assuming none. In–Zn and In–Ga–Zn oxides read 0.45 to 0.75, and no oxide of Hf or Zr could be checked. Other temperatures are nearly unchecked, and the cold values can be much lower still, as Si₃N₄'s was at 100 K.", "cautions": ["Some of these results are doubtful; see the notes after them."], "at_300_k_w_per_m_k": 0.554, "along_x_y_and_z_at_300_k_w_per_m_k": [0.549, 0.559, 0.554], "by_temperature_w_per_m_k": {"100 K": 0.306, "150 K": 0.397, "200 K": 0.464, "250 K": 0.515, "300 K": 0.554, "400 K": 0.608, "500 K": 0.641, "600 K": 0.662}, "notes_on_the_results": {"cautions": ["In this cell, some interpolated modes away from Γ are imaginary, and are left out."]}}, "dielectric_response": {"method": "Perturbation theory in r²SCAN+rVV10 by our DFT code, on a shifted 2×2×2 mesh, with the ions' part from the harmonic modes at Γ. One soft mode can dominate that part in a cell.", "known_error": "These weren't themselves checked against measurements. In 356 oxide cells both constants were a median 2% above those of a method in VASP, whose static constant erred by about 25% against measured oxides. That one was 1.6 to 1.8 times too high for five of nine films with much La or Zr, and only 0.4 to 0.6 of the four highest measured constants, those of Nb₂O₅, SrTa₂O₆, LaLuO₃ and a bismuth borate.", "electronic_dielectric_constant": 3.55, "static_dielectric_constant": 11.7, "mean_born_charges_e": {"Lu": 3.89, "O": -2.18, "Si": 3.65, "Ta": 5.45}}, "notes_on_the_results": {"remarks": ["One melt gave no relaxation. The relaxation stalled."]}, "run_times": ["r²SCAN+rVV10 relaxation, perturbation theory with a field and Allen–Feldman sums in our DFT code (102 atoms): 717 s on 16 vCPUs (Intel Xeon)."]}